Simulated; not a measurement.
{"formula": "Sr6Zn2N", "space_group": "P2_1/c", "property": "surface energy and work function", "of": {"face": "(0 0 1)", "terminations": ["half a plane of Sr, with 2 Zn at 0.18 Å beneath it as cut", "half a plane of Sr, with 2 Sr at 1.93 Å beneath it as cut"]}, "method": {"name": "r²SCAN on a slab", "program": "dft", "known_error": "In our r²SCAN tests on four faces of Fe and Ni, work functions were 0.25 to 1.0 eV too low, and Fe's mean surface energy matched measurement; other magnets' are untested."}, "notes": ["The slab was started in the crystal's magnetic order, and no other was tried at the face.", "The surface stress is rough: in our test on one face of a metal, it went from 0.8 to 1.9 N/m with the mesh and the thickness.", "The cut leaves half of one plane on each side, and a face that ends in a whole plane can have very different values.", "The cut breaks 11.7 Sr–Zn (3.29 to 3.74 Å) and 0.8 Sr–N (2.58 Å) bonds per nm², for the two new faces together.", "The slab's two sides differ, so its energy and stress are their means, and any pair of numbers is in the order of the terminations.", "The slab is bare and stoichiometric. A learned potential (PET-OMat) chose its cut and starting positions, from which r²SCAN relaxed it, with its middle held. A reconstruction may have been missed, and no other thickness was tried.", "The remaining notes are on the crystal's structure and ground state.", "r²SCAN can give a metal moments that are too large, or that the real one lacks, and can choose the wrong order."], "structure": {"cell": {"a": 7.446, "b": 8.021, "c": 12.722, "beta": 123.44}, "sites": [["Sr", "4e", 0.1251, 0.0259, 0.2331], ["Sr", "4e", 0.2158, 0.718, 0.0523], ["Sr", "4e", 0.3388, 0.1724, 0.0499], ["Zn", "4e", 0.2848, 0.087, 0.7502], ["N", "2a", 0, 0, 0]], "relaxed_in": "r²SCAN", "starting_structure": "a calculated one from the Alexandria database", "slab": {"atoms": 36, "thickness_A": 10.6, "surface_cell": {"a": 8.02, "b": 14.89, "gamma": 90.0}}}, "values": {"mean_surface_energy_J_per_m2": 0.57, "work_function_eV": [2.82, 2.66], "mean_tensile_surface_stress_averaged_over_directions_N_per_m": 0.3, "outer_atoms_move_out_from_slab_middle_A": [{"Sr": 0.07}, {"Sr": -0.13}]}, "ground_state": {"method": "r²SCAN", "program": "dft", "energy_above_hull_meV_per_atom": 14, "magnetic_order": "antiferromagnetic"}, "notes_on_the_results": {"notes": ["Another cut of this face gives 0.51 J/m², as the mean of its two sides.", "Another cut of this face gives 0.6 J/m²."]}, "run_times": {"this_property": ["The learned potential PET-OMat, first guess at the structure, which DFT may not use (36 atoms): 12 s on 4 vCPUs (AMD EPYC).", "The learned potential PET-OMat, screening and relaxations of candidate slabs, 4 runs: from 72 s (at most 96 atoms, 1 face) to 4.9 min (at most 96 atoms, 8 faces) on 16 vCPUs (AMD EPYC), summing to 12 min.", "r²SCAN relaxation in a fixed cell, 6 runs (spin-polarised, cell with vacuum): from 3.5 min to 33 min (both of those: 36 atoms, 15 k-points, 5 steps) on 16 vCPUs, summing to 81 min.", "r²SCAN single point, 7 runs (36 atoms, spin-polarised): from 3.3 min to 21 min (both of those: 28 k-points, cell with vacuum) on 16 vCPUs, summing to 55 min.", "r²SCAN single point, 2 runs (72 atoms, 25 k-points, spin-polarised, cell with vacuum): 10 min each on 32 vCPUs.", "Together these used 51 vCPU-hours.", "These runs were for 6 cuts of its faces together."]}}